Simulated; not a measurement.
{"formula": "NaGeTaO5", "space_group": "C2/c", "property": "refractive index and optical absorption", "method": {"name": "r²SCAN by independent particles, moved to HSE06's gap, without excitons, local fields, phonons or spin–orbit coupling", "program": "dft", "known_error": "In our tests on 54 crystals with direct gaps over 1.2 eV, it missed the refractive index measured below the gap by 3% on average, while Abbe numbers were about a quarter too high, and absorption near the edge was often only half the measured."}, "notes": ["The onsets share the error of HSE06's gap. In our tests on 35 oxides of early transition metals to which it gave over 4 eV, HSE06's gap was always wider than the measured one, mostly an edge of absorption, by 1.0 eV on average.", "The remaining notes are on the crystal's structure and ground state.", "In a wide-gap oxide of Ti, V, Nb, Ta, Mo or W, the gap in r²SCAN is typically 0 to 15% below the measured edge of absorption, by our tests."], "structure": {"cell": {"a": 6.855, "b": 8.912, "c": 7.413, "beta": 114.88}, "sites": [["Na", "4e", 0, 0.3263, 0.25], ["Ge", "4e", 0, 0.6821, 0.25], ["Ta", "4a", 0, 0, 0], ["O", "4e", 0, 0.0665, 0.25], ["O", "8f", 0.0972, 0.206, 0.6116], ["O", "8f", 0.1957, 0.4393, 0.9108]], "relaxed_in": "r²SCAN", "starting_structure": "a measured one from the Crystallography Open Database"}, "values": {"refractive_index_at_long_wavelengths": 1.87, "electronic_permittivity": 3.49, "refractive_index_at_589_nm": 1.9, "refractive_index_at_589_nm_by_polarisation": {"perpendicular to the bc plane": 1.86, "along b": 1.87, "along c": 1.97}, "birefringence_at_long_wavelengths": 0.091, "birefringence_at_589_nm": 0.103, "abbe_number": 35, "onset_of_direct_absorption_at_1_per_μm_eV": 5.5, "onset_above_band_gap_eV": 0.34, "onset_of_direct_absorption_at_10_per_μm_eV": 5.91, "direct_absorption_at_589_nm_per_μm": 0, "efficiency_of_an_ideal_solar_cell_0.5_μm_thick_by_direct_absorption_percent": 0.0}, "ground_state": {"method": "r²SCAN", "program": "dft", "energy_above_hull_meV_per_atom": 0, "magnetic_order": "none"}, "notes_on_the_results": {"notes": ["Every transition is moved up by 1.10 eV, which makes the least direct gap 5.17 eV, as in HSE06. That is also its band gap, to within 0.02 eV.", "The transition across r²SCAN's least direct gap, at Γ, is forbidden or nearly so: its Kane energy 2|p|²/m is under 0.01 eV. The first transition at that point whose mean Kane energy is 1 eV or more lies 0.91 eV higher.", "Direct absorption that is under 1 per μm, but can still matter in a thick piece, begins at the least direct gap of 5.17 eV.", "Some polarisation reaches 1 per μm at 5.44 eV, and at 5.74 eV all of them do, a spread of 0.30 eV. The first polarisation lies nearly perpendicular to the ab plane and the last along b, 90° apart.", "Up to 12 eV, the mean ε₂, smoothed by 0.1 eV, has a peak of 6.4 at 6.6 eV.", "The remaining notes are on the crystal's structure and ground state.", "The crystal's relaxation began in space group P2_1/c with 32 atoms in the primitive cell, and ended within 0.03 Å of the higher symmetry of space group C2/c."]}, "run_times": {"this_property": ["HSE06 single point with band energies (16 atoms, 30 k-points, bands at 5 k-points): 16 s on 16 vCPUs (AMD EPYC).", "r²SCAN single point with independent-particle optics (16 atoms, 100 k-points, 122 bands, k·p interpolation between the k-points): 68 s on 4 vCPUs (AMD EPYC).", "r²SCAN single point with independent-particle optics (16 atoms, 100 k-points, 1 k-point for the optics, 38 empty bands): 22 s on 4 vCPUs (AMD EPYC).", "Together these used 10 vCPU-minutes."]}}